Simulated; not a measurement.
{"material": "amorphous Sn₀.₆Si₀.₄O₂ on GaN", "family": "amorphous insulators on GaN and silicon carbide", "design": {"channel": "GaN", "host": "Sn", "guest": "Si", "share": 0.4, "nitrogen": 0}, "what": "one cell of amorphous Sn₀.₆Si₀.₄O₂", "formula": "Sn22O74Si15", "method": "Quenched from the melt with the learned potential PET-MAD, which also gave the vibrations, and relaxed with its cell in r²SCAN (our DFT code). The gap with vibrations is from one snapshot, so its difference from the gap at rest is noisy. A gap is at Γ. It passes over one filled level for every 20 anions, and up to as many empty ones that are spread over fewer than ten atoms. The optical permittivity is from r²SCAN in VASP.", "check_against_measurements": {"summary": "Barriers for holes were compared with 18 photoemission values from three groups, mostly of simple oxides on GaN. A change of insulator within one group's values was 0.63 eV off, against 1.03 eV for predicting no change, but among the metal oxides alone it was hardly better than predicting no change. Barriers for electrons failed the same check (1.6 eV off, no better than no change), and oxynitrides, the interface's own dipole and the other properties are unchecked.", "properties": {"barrier for holes": {"bar": "missed, with an error in a change of 0.63 eV, where 0.5 was allowed and predicting no change gives 1.03", "least_change_taken_as_resolved": "0.65 eV"}}, "failed": {"barrier for electrons": "an error in a change of 1.63 eV, against a bar of 0.50 and 1.60 for predicting no change"}}, "known_limit": "Against 12 measured cases on GaN and SiC, ten of this method's conduction edges were within about 0.8 eV, as often high as low. MgO's was about 3 eV too low, and that of an oxide of Al and Ti 1.5 eV too high. So a change in the barrier for electrons between insulators was no better than predicting none.", "caveats": ["By our own rule, a cell is partly crystallised if its cations' strongest Bragg peak is over half a perfect crystal's. Glassy ones have 0.15 to 0.4 of it, and some lie between.", "The hybrid's gaps of these glasses can miss those of real films by about 2 eV either way. Silica's is 9.9 eV against a measured 8.9 (Afanas'ev and Stesmans, 2000), and MgO's barriers on GaN are 2.3 eV for holes and 0.1 for electrons, against a measured 1.2 and 2.8 (Supardan and colleagues, 2019)."], "quench_ps": 15.0, "partly_crystallised": false, "density_g_cm3": 4.142, "optical_permittivity_zz": 2.862, "gap_ev": {"r2scan": 2.16, "hse06": 3.243, "dielectric_dependent_pbe0": 4.977, "dielectric_dependent_pbe0_with_vibrations": 4.627}, "cations": {"Si": {"anions_around": 4.0, "median_bond_angstrom": 1.624}, "Sn": {"anions_around": 5.273, "median_bond_angstrom": 2.026}}, "largest_force_left_ev_angstrom": 0.039, "structure_from_learned_potential": {"lattice_angstrom": [[11.945, 0.0, 0.0], [0.0, 11.945, 0.0], [0.0, 0.0, 11.945]], "sites_fractional": [["O", 0.4216, 0.8479, 0.8733], ["Si", 0.0738, 0.9764, 0.5661], ["O", 0.0608, 0.3898, 0.161], ["O", 0.3314, 0.8095, 0.365], ["Si", 0.9484, 0.5777, 0.6275], ["O", 0.7157, 0.6446, 0.7586], ["Si", 0.6343, 0.2367, 0.3208], ["O", 0.9686, 0.1316, 0.1101], ["O", 0.4877, 0.9065, 0.2394], ["Sn", 0.036, 0.2691, 0.0526], ["O", 0.0309, 0.3093, 0.6473], ["O", 0.7692, 0.2609, 0.3281], ["O", 0.7229, 0.9081, 0.1983], ["Sn", 0.9198, 0.4039, 0.8451], ["O", 0.5995, 0.497, 0.9199], ["O", 0.5357, 0.2534, 0.6891], ["O", 0.9024, 0.4274, 0.3833], ["Sn", 0.7236, 0.6131, 0.9207], ["Si", 0.3902, 0.9231, 0.3257], ["O", 0.2315, 0.6634, 0.5208], ["O", 0.6042, 0.4828, 0.6502], ["Si", 0.5363, 0.9152, 0.8847], ["Si", 0.8531, 0.307, 0.4212], ["O", 0.2035, 0.9785, 0.8613], ["Sn", 0.5138, 0.1799, 0.9708], ["O", 0.0299, 0.5269, 0.5327], ["O", 0.2885, 0.9975, 0.2549], ["O", 0.2175, 0.249, 0.546], ["Si", 0.9716, 0.9977, 0.1], ["Sn", 0.7755, 0.1748, 0.9219], ["O", 0.4879, 0.0442, 0.8627], ["O", 0.1259, 0.0463, 0.4558], ["O", 0.359, 0.0569, 0.6442], ["O", 0.5989, 0.9106, 0.006], ["O", 0.2624, 0.5782, 0.245], ["Sn", 0.6357, 0.1922, 0.5797], ["O", 0.6129, 0.8663, 0.7858], ["Sn", 0.1268, 0.9832, 0.3017], ["O", 0.0175, 0.0655, 0.6487], ["Sn", 0.2965, 0.1593, 0.165], ["O", 0.7955, 0.2969, 0.547], ["Sn", 0.2225, 0.6854, 0.3586], ["Sn", 0.2757, 0.776, 0.6308], ["O", 0.9553, 0.7137, 0.617], ["O", 0.414, 0.42, 0.8465], ["O", 0.8202, 0.5438, 0.5908], ["O", 0.7551, 0.0381, 0.8347], ["Sn", 0.9721, 0.6879, 0.9745], ["Sn", 0.7124, 0.9586, 0.6962], ["O", 0.5826, 0.3355, 0.2453], ["O", 0.1525, 0.1584, 0.2705], ["O", 0.8738, 0.2986, 0.9901], ["O", 0.1687, 0.9002, 0.6214], ["Sn", 0.1239, 0.2398, 0.4143], ["O", 0.3972, 0.6504, 0.9632], ["O", 0.8602, 0.7497, 0.4131], ["O", 0.5733, 0.0219, 0.5975], ["O", 0.6081, 0.1133, 0.2817], ["O", 0.9589, 0.2178, 0.4433], ["O", 0.364, 0.2103, 0.8917], ["O", 0.0758, 0.3561, 0.9105], ["O", 0.6667, 0.6849, 0.0557], ["O", 0.7727, 0.0957, 0.608], ["Si", 0.4426, 0.9786, 0.5721], ["O", 0.0508, 0.8124, 0.8957], ["O", 0.0979, 0.9576, 0.0577], ["Si", 0.4667, 0.3621, 0.1831], ["Sn", 0.3142, 0.0807, 0.7986], ["Sn", 0.755, 0.8281, 0.0603], ["O", 0.2474, 0.806, 0.9894], ["O", 0.7629, 0.4324, 0.7782], ["O", 0.7798, 0.8495, 0.5966], ["O", 0.5781, 0.2511, 0.4431], ["O", 0.8809, 0.5402, 0.9525], ["O", 0.4768, 0.3232, 0.051], ["Si", 0.8894, 0.802, 0.5367], ["Sn", 0.9124, 0.1931, 0.6344], ["Sn", 0.1704, 0.507, 0.1298], ["Sn", 0.5951, 0.0047, 0.1607], ["O", 0.6602, 0.1271, 0.0461], ["O", 0.4379, 0.0935, 0.0986], ["O", 0.4535, 0.4949, 0.1617], ["O", 0.4187, 0.9958, 0.4383], ["O", 0.2764, 0.7151, 0.7817], ["O", 0.9768, 0.9513, 0.2339], ["O", 0.0431, 0.6038, 0.3275], ["O", 0.1132, 0.8113, 0.3172], ["O", 0.3599, 0.2945, 0.2378], ["O", 0.2737, 0.4463, 0.0114], ["Sn", 0.957, 0.7543, 0.2832], ["Si", 0.0228, 0.4889, 0.4043], ["Si", 0.1491, 0.8894, 0.9477], ["Sn", 0.5698, 0.387, 0.7833], ["O", 0.9005, 0.739, 0.1323], ["O", 0.8704, 0.9548, 0.0271], ["O", 0.1232, 0.4016, 0.3795], ["O", 0.9796, 0.5321, 0.7502], ["O", 0.195, 0.1996, 0.7646], ["O", 0.1974, 0.2108, 0.0416], ["Si", 0.1649, 0.2918, 0.6644], ["Si", 0.725, 0.5316, 0.6861], ["O", 0.0988, 0.6336, 0.0603], ["O", 0.8754, 0.2395, 0.7906], ["Si", 0.335, 0.749, 0.9015], ["O", 0.4217, 0.8483, 0.6051], ["Sn", 0.446, 0.5002, 0.995], ["Sn", 0.2541, 0.3442, 0.8745], ["O", 0.2195, 0.4021, 0.7207], ["O", 0.9781, 0.9012, 0.5062], ["O", 0.6337, 0.2638, 0.8849], ["O", 0.8275, 0.7555, 0.9216]]}, "structure_after_r2scan": {"lattice_angstrom": [[11.627, 0.065, -0.114], [0.065, 12.063, 0.092], [-0.114, 0.092, 12.056]], "sites_fractional": [["O", 0.4229, 0.8481, 0.8653], ["Si", 0.0746, 0.9755, 0.5657], ["O", 0.0718, 0.3864, 0.1557], ["O", 0.3218, 0.8151, 0.3689], ["Si", 0.9475, 0.5775, 0.6254], ["O", 0.7101, 0.6447, 0.7584], ["Si", 0.6271, 0.2345, 0.3262], ["O", 0.9493, 0.1272, 0.0359], ["O", 0.4882, 0.9076, 0.2491], ["Sn", 0.0385, 0.2729, 0.0447], ["O", 0.0374, 0.3065, 0.6305], ["O", 0.7646, 0.2565, 0.3349], ["O", 0.7225, 0.8976, 0.2061], ["Sn", 0.92, 0.4094, 0.8457], ["O", 0.6082, 0.4908, 0.9235], ["O", 0.5397, 0.254, 0.6914], ["O", 0.896, 0.425, 0.3865], ["Sn", 0.7208, 0.6164, 0.9194], ["Si", 0.388, 0.9251, 0.3323], ["O", 0.2267, 0.666, 0.5182], ["O", 0.5924, 0.4871, 0.6528], ["Si", 0.5368, 0.9166, 0.8899], ["Si", 0.852, 0.3036, 0.4256], ["O", 0.2022, 0.9822, 0.8622], ["Sn", 0.5197, 0.1804, 0.9757], ["O", 0.0282, 0.5242, 0.533], ["O", 0.2846, 0.9991, 0.2576], ["O", 0.232, 0.2503, 0.5387], ["Si", 0.9691, 0.9987, 0.0844], ["Sn", 0.7935, 0.1738, 0.9333], ["O", 0.4883, 0.0452, 0.8683], ["O", 0.1273, 0.0434, 0.4565], ["O", 0.3571, 0.0511, 0.6497], ["O", 0.5927, 0.9088, 0.0148], ["O", 0.2591, 0.5848, 0.2498], ["Sn", 0.6361, 0.1891, 0.5831], ["O", 0.6257, 0.8722, 0.801], ["Sn", 0.118, 0.989, 0.3033], ["O", 0.0219, 0.063, 0.6495], ["Sn", 0.295, 0.1549, 0.1683], ["O", 0.7958, 0.2942, 0.5505], ["Sn", 0.2134, 0.6916, 0.358], ["Sn", 0.279, 0.7725, 0.6284], ["O", 0.9603, 0.7117, 0.615], ["O", 0.4197, 0.4192, 0.8442], ["O", 0.8134, 0.5508, 0.5899], ["O", 0.7769, 0.0464, 0.8355], ["Sn", 0.9735, 0.6911, 0.976], ["Sn", 0.7213, 0.963, 0.7073], ["O", 0.5757, 0.3396, 0.2573], ["O", 0.1488, 0.1631, 0.2717], ["O", 0.8734, 0.3188, 0.9904], ["O", 0.1698, 0.8962, 0.6227], ["Sn", 0.1267, 0.2427, 0.4129], ["O", 0.4076, 0.6493, 0.9552], ["O", 0.8457, 0.7531, 0.4222], ["O", 0.5755, 0.0213, 0.606], ["O", 0.6019, 0.1158, 0.2794], ["O", 0.9607, 0.2156, 0.4396], ["O", 0.363, 0.2117, 0.8966], ["O", 0.0832, 0.357, 0.9045], ["O", 0.6576, 0.6802, 0.0537], ["O", 0.7781, 0.0948, 0.6126], ["Si", 0.4428, 0.9763, 0.5774], ["O", 0.0488, 0.8136, 0.894], ["O", 0.0983, 0.9524, 0.0547], ["Si", 0.4629, 0.3623, 0.1827], ["Sn", 0.3159, 0.0825, 0.8015], ["Sn", 0.7479, 0.82, 0.067], ["O", 0.2521, 0.8042, 0.9846], ["O", 0.7609, 0.4319, 0.7704], ["O", 0.7817, 0.8506, 0.6105], ["O", 0.5686, 0.2398, 0.4465], ["O", 0.8838, 0.5459, 0.9463], ["O", 0.4869, 0.3234, 0.0548], ["Si", 0.8874, 0.8041, 0.5426], ["Sn", 0.9175, 0.1928, 0.6438], ["Sn", 0.182, 0.5054, 0.1288], ["Sn", 0.5961, 0.0028, 0.1659], ["O", 0.6691, 0.1208, 0.0499], ["O", 0.4392, 0.0932, 0.1001], ["O", 0.4421, 0.4931, 0.1574], ["O", 0.4168, 0.9952, 0.4443], ["O", 0.2753, 0.7132, 0.7791], ["O", 0.9728, 0.9962, 0.2209], ["O", 0.033, 0.6028, 0.3317], ["O", 0.0943, 0.8166, 0.3122], ["O", 0.3523, 0.2949, 0.2307], ["O", 0.276, 0.4463, 0.0032], ["Sn", 0.9388, 0.7426, 0.2925], ["Si", 0.0186, 0.4865, 0.4069], ["Si", 0.1502, 0.8895, 0.9448], ["Sn", 0.5788, 0.3835, 0.7849], ["O", 0.897, 0.7308, 0.1382], ["O", 0.8645, 0.9377, 0.0305], ["O", 0.1227, 0.4035, 0.3783], ["O", 0.9818, 0.5285, 0.746], ["O", 0.1999, 0.2027, 0.7567], ["O", 0.19, 0.1926, 0.0445], ["Si", 0.1748, 0.2923, 0.6534], ["Si", 0.7171, 0.536, 0.6834], ["O", 0.1045, 0.6298, 0.0566], ["O", 0.8879, 0.2445, 0.7965], ["Si", 0.3383, 0.7477, 0.8961], ["O", 0.4274, 0.8455, 0.6069], ["Sn", 0.4507, 0.4978, 0.9915], ["Sn", 0.2586, 0.3492, 0.8633], ["O", 0.2269, 0.4027, 0.7086], ["O", 0.9748, 0.9022, 0.5069], ["O", 0.6419, 0.2593, 0.8883], ["O", 0.8223, 0.7562, 0.9256]]}, "run_times": ["r²SCAN and HSE06 on the channel's crystal in our DFT code (4 atoms): 11 s on 16 vCPUs (Intel Xeon).", "melt, quench and vibrations of the glass with PET-MAD, 6 runs (111 atoms): 2,092 to 2,720 s each on 4 vCPUs (AMD EPYC).", "r²SCAN relaxation of the glass in our DFT code, 6 runs (111 atoms): 182 to 500 s each on 16 vCPUs (AMD EPYC, Intel Xeon).", "levels of the glass in our DFT code, once with HSE06 and twice with dielectric-dependent PBE0, 6 runs (111 atoms): 338 to 710 s each on 16 vCPUs (AMD EPYC, Intel Xeon).", "melt and quench of the insulator on the channel with PET-MAD, 10 runs (297 atoms): 666 to 2,923 s each on 16 vCPUs (AMD EPYC, Intel Xeon).", "r²SCAN relaxation of the stack in our DFT code, 10 runs (387 atoms): 395 to 970 s each on 16 vCPUs (AMD EPYC, Intel Xeon)."]}